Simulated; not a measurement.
{"material": "amorphous Si₇₀N₁₉H₁₁ at 2.304 g/cm³", "nominal_atomic_percent": {"H": 11.0, "N": 19.0, "Si": 70.0}, "how_its_cells_were_made": "Learned potentials (NEPs) cooled 6 melts of about 107 atoms (starting temperature 3000 to 3600 K) at 6.6 to 29 K/ps, at the stated density. Of several coolings of each, the amorphous one of lowest energy was annealed by the learned potential PET-MAD. The amorphous ones were 6 from NEP89. VASP, in r²SCAN+rVV10 without spin, then relaxed each glass's atoms at 0 K. Springs hindered gas molecules from forming while it was hot. The density is an input. So fast a quench leaves far more dangling bonds than a real film has, and the composition may really crystallise or unmix.", "cell": "Number 2 of 6. One cell's values scatter about the glass's.", "atoms_in_the_cell": {"H": 12, "N": 20, "Si": 74}, "structure": {"method": "A learned potential's quench, last relaxed in r²SCAN+rVV10 by our DFT code.", "cubic_cell_side_angstrom": 11.955, "positions_angstrom": {"H": [[4.55, 8.17, 4.79], [7.09, 8.3, 6.78], [11.39, 6.21, 3.77], [1.36, 5.6, 6.58], [8.36, 1.45, 6.37], [6.38, 6.09, 6.28], [10.77, 3.03, 10.52], [7.44, 3.7, 7.17], [10.92, 5.95, 6.36], [9.45, 4.69, 3.72], [8.93, 6.9, 4.9], [1.43, 7.85, 5.98]], "N": [[11.67, 8.83, 4.33], [11.85, 3.88, 8.23], [1.59, 2.97, 6.08], [2.06, 1.62, 8.72], [2.51, 4.4, 8.52], [11.85, 3.62, 3.76], [3.99, 2.37, 6.68], [10.87, 5.01, 5.98], [10.76, 2.31, 6.15], [1.33, 3.22, 10.83], [4.15, 3.01, 10.17], [9.77, 11.73, 4.97], [0.35, 10.53, 6.21], [9.98, 0.02, 7.84], [2.12, 0.2, 6.33], [9.65, 9.47, 6.42], [2.09, 7.97, 5.21], [1.9, 10.6, 3.92], [9.09, 9.24, 3.61], [0.19, 0.9, 4.29]], "Si": [[8.43, 8.14, 0.19], [3.3, 3.11, 5.22], [5.65, 4.68, 2.82], [9.31, 10.33, 7.92], [9.49, 7.34, 10.2], [8.61, 7.52, 3.57], [1.43, 2.48, 0.53], [4.18, 7.59, 7.85], [8.51, 3.88, 11.84], [6.52, 6.85, 2.8], [10.56, 5.1, 0.86], [3.54, 7.15, 5.58], [10.03, 11.1, 11.26], [3.89, 1.62, 3.49], [1.29, 0.16, 1.06], [1.3, 4.33, 7.32], [10.46, 0.71, 9.41], [6.05, 10.05, 10.42], [3.14, 5.89, 9.27], [0.97, 0.29, 9.26], [2.26, 7.98, 1.95], [2.87, 11.45, 2.74], [10.5, 0.53, 3.57], [1.31, 7.2, 10.05], [11.34, 9.15, 6.08], [5.54, 1.51, 6.7], [2.47, 1.63, 7.06], [11.37, 6.02, 10.8], [2.28, 8.64, 11.61], [6.83, 5.32, 10.94], [6.17, 2.16, 4.49], [10.5, 9.33, 9.65], [10.81, 4.94, 4.26], [6.45, 7.1, 7.39], [3.68, 10.02, 8.0], [4.06, 4.8, 1.11], [1.43, 8.91, 3.91], [2.01, 11.01, 11.09], [1.47, 10.75, 7.53], [7.84, 10.42, 11.92], [10.7, 9.08, 2.9], [4.59, 4.62, 10.77], [3.7, 5.19, 4.2], [8.33, 1.84, 3.29], [6.57, 10.3, 4.97], [2.24, 5.65, 2.3], [5.47, 8.76, 3.57], [5.1, 1.53, 10.27], [4.12, 11.35, 10.09], [8.88, 10.2, 5.04], [2.55, 3.02, 9.6], [6.21, 11.4, 1.37], [4.44, 9.87, 1.79], [4.69, 8.59, 11.73], [9.94, 7.19, 1.72], [7.18, 3.06, 1.64], [1.11, 11.59, 5.09], [0.42, 8.69, 8.4], [8.7, 2.38, 9.81], [9.74, 0.89, 6.35], [5.67, 1.54, 0.56], [10.51, 3.76, 7.12], [8.5, 4.05, 8.17], [7.03, 10.82, 8.42], [6.85, 1.24, 8.77], [6.38, 7.08, 0.48], [0.43, 4.03, 2.1], [6.83, 0.1, 3.46], [0.15, 2.45, 5.02], [5.37, 11.08, 6.79], [11.85, 3.91, 10.01], [3.67, 2.52, 1.36], [11.11, 11.15, 1.58], [7.87, 6.15, 9.01]]}}, "density": {"method": "It's an input.", "g_per_cm3": 2.3}, "pressure": {"method": "The static pressure at that density, in r²SCAN+rVV10 by our DFT code.", "known_error": "It was within 1.5 GPa of VASP's in 19 films. It depends on the quench, and isn't a prediction of a deposited film's stress.", "gpa": -1.3}, "thermal_conductivity": {"method": "Calculated by the harmonic theory of Allen and Feldman, in r²SCAN+rVV10 without spin, by our plane-wave PAW DFT code. That relaxed the cell's atoms again at its volume, to 0.003 eV/Å, and found its force constants by perturbation theory, at 500 eV and the k-point (¼, ¼, ¼). They were interpolated to 4×4×4 wavevectors. The long-ranged forces of the Born charges are left out in this cell, where the filled and empty levels at that k-point, which may be a defect's, lie within 0.5 eV, and the levels there are smeared by 0.05 eV. A mode's diffusivity sums its couplings to the others by the heat flux, and we gave that sum's delta function a Gaussian's standard deviation of 1.2 meV, which is four spacings of the lower half of the modes. The modes have Bose–Einstein statistics, and the structure is frozen at every temperature. Anharmonicity, the long free paths of sound waves, any electrons' heat and a film's interfaces are left out.", "known_error": "It failed its check, and can read far too low. For 17 films of silicon nitride, silicon and carbon at room temperature, it gave a median 0.7 of the measured value, and 0.4 to 1.0 for eight in ten. It told them apart no better than one constant does. Hydrogenated silicon came out at a third of the measured value, and a bulk diamond-like carbon at under a tenth. Three carbon films read 0.8 to 1.5 at room temperature, and 0.4 to 0.9 at 100 K.", "cautions": ["Some of these results are doubtful; see the notes after them."], "at_300_k_w_per_m_k": 0.697, "along_x_y_and_z_at_300_k_w_per_m_k": [0.646, 0.659, 0.786], "by_temperature_w_per_m_k": {"100 K": 0.386, "150 K": 0.527, "200 K": 0.612, "250 K": 0.664, "300 K": 0.697, "400 K": 0.735, "500 K": 0.755, "600 K": 0.766}, "notes_on_the_results": {"cautions": ["In this cell, halving or doubling the Gaussian changes the value at 100 K by 13%."]}}, "run_times": ["r²SCAN+rVV10 relaxation, perturbation theory and Allen–Feldman sums in our DFT code (106 atoms): 641 s on 16 vCPUs (AMD EPYC)."]}